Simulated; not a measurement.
{"formula": "Na3Mg2IrO6", "space_group": "C2/m", "property": "magnetic ordering temperature, exchange couplings and magnons", "method": {"name": "r²SCAN fit to collinear orders' energies, with a classical Monte Carlo", "program": "The DFT code and UppASD 6.0.2", "known_error": "On insulators in our tests, it came within a quarter of the measured ordering temperature for 8 of 17, and was mostly too high."}, "notes": ["The couplings are from the energies of collinear orders, with the relaxed crystal held. 10 runs were made, in cells of up to 24 atoms. The k-meshes have 75 to 90 points.", "They are fitted to E = −Σ J e·e over pairs of unit vectors, so a positive J favours parallel spins. There are 5 couplings, out to 7.1 Å, which take in those of longer bonds. They have as many terms as there are energies, so nothing tests the fit.", "The magnons are from linear spin-wave theory without anisotropy.", "The Curie–Weiss temperature is much rougher than an ordering temperature, and can have the wrong sign where couplings compete.", "A coupling's neighbours are the number of such pairs that an atom of its first site has, on average.", "With the same couplings, quantum spins S would have mean-field and Curie–Weiss temperatures (S + 1)/S times as large as these classical ones.", "The values leave out spin–orbit coupling.", "The remaining notes are on the crystal's structure and ground state.", "The ground state's two gaps alone don't show whether spin–orbit coupling has inverted the bands.", "With spin–orbit coupling a gap in r²SCAN is usually too narrow, unless the bands are inverted, so it needn't be nearer the real one than the gap without.", "The magnetic orders were compared without spin–orbit coupling, which is strong on Ir, and can change which is lowest.", "r²SCAN can choose the wrong magnetic order, or give one to a crystal that really has none."], "caution": "The crystal's structure or ground state is in some doubt; see the notes after the results.", "structure": {"cell": {"a": 5.253, "b": 9.212, "c": 5.588, "beta": 108.35}, "sites": [["Na", "2a", 0, 0, 0], ["Na", "4g", 0, 0.3291, 0], ["Mg", "4h", 0, 0.1694, 0.5], ["Ir", "2d", 0, 0.5, 0.5], ["O", "4i", 0.2546, 0, 0.6995], ["O", "8j", 0.2281, 0.3393, 0.7052]], "relaxed_in": "r²SCAN", "starting_structure": "a calculated one from the Open Quantum Materials Database"}, "values": {"neel_temperature_K": 57, "mean_field_temperature_K": 97, "curie_weiss_temperature_K": 66, "model_keeps_the_order": true, "magnon_bandwidth_meV": 59, "fastest_magnon_speed_km_per_s": 7.3, "slowest_magnon_speed_km_per_s": 1.6, "mean_spins_with_what_they_induce_μB": {"Ir": 2.0}, "chief_couplings": [{"pair": "Ir–Ir", "distance_Å": 5.25, "neighbours": 2, "spins": "parallel", "J_meV": -3.11}, {"pair": "Ir–Ir", "distance_Å": 5.3, "neighbours": 4, "spins": "parallel", "J_meV": 6.84}, {"pair": "Ir–Ir", "distance_Å": 5.59, "neighbours": 2, "spins": "opposed", "J_meV": -1.88}, {"pair": "Ir–Ir", "distance_Å": 6.35, "neighbours": 2, "spins": "opposed", "J_meV": -0.25}, {"pair": "Ir–Ir", "distance_Å": 7.08, "neighbours": 4, "spins": "opposed", "J_meV": 0.06}]}, "ground_state": {"method": "r²SCAN", "program": "dft", "energy_above_hull_meV_per_atom": 1, "magnetic_order": "antiferromagnetic"}, "notes_on_the_results": {"notes": ["All of one atom's couplings add up to: Ir +25.1 meV. In such a sum each counts as positive where it favours this order. In the model, parallel spins lie 4.0 meV per spin above this order, with the structure held.", "In the model this order is stable against every small turn, so no spiral, canting or other order lies lower.", "The remaining notes are on the crystal's structure and ground state.", "Without a U, the gap in r²SCAN of a compound with moments on an open d shell can be several times too narrow.", "By the formula's charges, its Ir has four 5d electrons, and in an octahedron spin–orbit coupling usually leaves such an ion with no moment (J = 0). So the real crystal may well have no moments on Ir, and no order of them. In our tests K₂OsBr₆ and Ba₂YIrO₆ kept their moments even with the coupling, though both are really non-magnetic (Warzanowski et al., doi:10.1103/PhysRevB.108.125120, 2023; and Hammerath et al., arXiv:1707.06027, 2017)."]}, "run_times": {"this_property": ["r²SCAN single point, 10 runs (24 atoms, spin-polarised): from 4 s (80 k-points) to 22 s (90 k-points) on 16 vCPUs, summing to 2.2 min.", "UppASD, classical Heisenberg Monte Carlo temperature scan with the model's ground state and spin waves (2 spins and 14 couplings per cell, supercells of some thousands of spins): 17 s on 16 vCPUs (AMD EPYC).", "Together these used 39 vCPU-minutes."]}}